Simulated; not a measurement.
{"formula": "CuH12C10O6Cl2", "space_group": "C2/c", "property": "a calculation that gave no result", "of": {"calculation": "magnetocrystalline anisotropy", "settings": {"functional": "r2SCAN", "self-consistent": false}}, "method": {"name": "magnetocrystalline anisotropy, for the crystal as relaxed in r²SCAN+rVV10", "program": "dft"}, "notes": ["The remaining notes are on the crystal's structure and ground state.", "r²SCAN binds monovalent Cu in oxides too weakly against divalent Cu and the metal, by about 0.1 eV for each Cu atom in our test against measurement. So it makes Cu₂O unstable against CuO and Cu, though the real one is stable. r²SCAN binds monovalent Cu in halides too weakly against divalent Cu and the metal, by 0.3 to 0.5 eV for each Cu atom in our tests against measurement. So it makes the real CuCl, CuBr and CuI unstable, and halides with less Cu too stable.", "Without a U, the gap in r²SCAN+rVV10 of a compound with moments on an open d shell can be several times too narrow.", "r²SCAN+rVV10 can choose the wrong magnetic order, or give one to a crystal that really has none."], "structure": {"cell": {"a": 17.075, "b": 7.626, "c": 9.987, "beta": 108.81}, "sites": [["Cu", "4e", 0, 0.057, 0.25], ["H", "8f", 0.098, 0.0835, 0.0753], ["H", "8f", 0.129, 0.2166, 0.6567], ["H", "8f", 0.1948, 0.113, 0.8109], ["H", "8f", 0.2026, 0.0772, 0.5094], ["H", "8f", 0.2258, 0.3072, 0.3506], ["H", "8f", 0.2672, 0.0392, 0.1576], ["C", "8f", 0.0303, 0.2861, 0.8244], ["C", "8f", 0.0305, 0.3972, 0.3246], ["C", "8f", 0.0603, 0.4439, 0.8913], ["C", "8f", 0.1668, 0.0998, 0.6964], ["C", "8f", 0.2316, 0.0814, 0.6241], ["O", "8f", 0.0502, 0.1358, 0.8794], ["O", "8f", 0.05, 0.2483, 0.3799], ["O", "8f", 0.115, 0.0524, 0.1752], ["Cl", "8f", 0.1307, 0.4424, 0.0589]], "relaxed_in": "r²SCAN+rVV10", "starting_structure": "a measured one from the Crystallography Open Database"}, "ground_state": {"method": "r²SCAN+rVV10", "program": "dft", "energy_above_hull_meV_per_atom": 262, "magnetic_order": "antiferromagnetic"}, "notes_on_the_results": {"notes": ["The anisotropy is not settled, since second variation couldn't be solved, and self-consistent runs alone aren't made for an order of so low a symmetry. The finest k-mesh has 18 points, with a smearing of 0.05 eV.", "The remaining notes are on the crystal's structure and ground state.", "Its volume ends 8% smaller than in the measured structure from which it began. The calculation leaves out thermal and zero-point expansion."]}, "run_times": {"this_calculation": ["r²SCAN single point with force-theorem magnetic anisotropy, stopped by an error (124 atoms, 18 k-points, spin-polarised): 8.3 min on 16 vCPUs (AMD EPYC).", "r²SCAN single point (124 atoms, 18 k-points, spin-polarised): 1.9 min on 16 vCPUs (AMD EPYC).", "pymatgen, Ewald sums of magnetic dipoles: 1 s on 4 vCPUs (Intel Xeon).", "Together these used 2.7 vCPU-hours."]}}